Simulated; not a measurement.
{"formula": "NbAl2", "space_group": "Cmcm", "property": "relaxed structure and formation energy", "method": {"name": "r²SCAN", "program": "dft", "known_error": "On alloys and other crystals with few anions or none in our tests, it missed measured formation enthalpies by 0.05 eV per atom and volumes by 1.5% on average. Its competing phases and elements may have used any of our builds. Put on one zero, their energies agreed within 0.13 meV per atom in nine of ten, but about one magnetic run in fifty ended in another state."}, "notes": ["A learned potential took the relaxation's first steps, and DFT finished it. No distortion of lower symmetry was looked for, except any that an order of spins or orbitals brings, so the crystal may be unstable against one.", "The hull is built from a list of measured and predicted phases of these elements, in the same method. Most of those were relaxed by a learned potential and then loosely by DFT, which in a few left the potential's cell as it was.", "In our tests the cohesive energies of 22 transition metals missed by 0.4 eV per atom on average, and a compound carries its elements' errors in proportion.", "The states at the Fermi level are averaged over about 0.1 eV.", "A label such as Al1 counts that element's sites, in the structure's order.", "The formation energy is relative to bcc Nb and fcc Al."], "structure": {"cell": {"a": 3.885, "b": 13.351, "c": 3.775}, "sites": [["Nb", "4c", 0, 0.0875, 0.25], ["Al", "4c", 0, 0.4235, 0.25], ["Al", "4c", 0, 0.7503, 0.25]], "relaxed_in": "r²SCAN", "before_relaxation": {"source": "a calculated one from the Alexandria database", "space_group": "Cmcm", "cell": {"a": 3.884, "b": 13.441, "c": 3.802}, "sites": [["Nb", "4c", 0, 0.0882, 0.25], ["Al", "4c", 0, 0.424, 0.25], ["Al", "4c", 0, 0.7505, 0.25]]}}, "values": {"formation_energy_eV_per_atom": -0.378, "energy_above_hull_meV_per_atom": 77, "cohesive_energy_eV_per_atom": 4.92, "band_gap_eV": 0.0, "states_at_fermi_level_per_eV_per_atom": 0.3, "unenhanced_sommerfeld_coefficient_mJ_per_K2_per_mol_of_atoms": 0.71, "density_g_per_cm3": 4.98, "volume_Å3_per_atom": 16.32, "magnetic_order": "none", "dimensions_of_bonding": 3, "is_polar": false, "nearest_neighbours_Å": {"Al–Al": 2.71, "Nb–Al": 2.71}, "neighbours": {"Nb": "10 Al at 2.71 to 2.93 Å and 2 Nb at 3.00 Å [cuboctahedron]", "Al1": "6 Nb (4 at 2.71 and 2 at 2.93 Å) and 6 Al (2 at 2.78, 2 at 2.99 and 2 at 3.02 Å) [cuboctahedron]", "Al2": "8 Al (4 at 2.71, 2 at 2.99 and 2 at 3.02 Å) and 4 Nb (2 at 2.87 and 2 at 2.91 Å) [cuboctahedron]"}, "lowest_mixture_of_other_formulas": [{"formula": "NbAl3", "space_group": "I4/mmm", "share_of_atoms": 0.8, "formation_energy_eV_per_atom": -0.481, "structure_is_from": "the Materials Project"}, {"formula": "Nb2Al", "space_group": "P4_2/mnm", "share_of_atoms": 0.2, "formation_energy_eV_per_atom": -0.349, "structure_is_from": "the Materials Project"}], "energy_above_that_mixture_meV_per_atom": 77}, "notes_on_the_results": {"notes": ["Another structure of this formula, one from Alexandria in space group I4_1/amd, lies 27 meV per atom below the crystal. That structure has a formation energy of −0.405 eV per atom and 16.1 Å³ per atom, and is listed with 12 atoms in its primitive cell. On its own mesh of k-points, that structure's gap is zero in r²SCAN.", "No lower state came from starting with parallel spins."]}, "run_times": {"relaxation_and_ground_state": ["The learned potential PET-MAD, first guess at the structure, which DFT may not use (6 atoms): 17 s on 4 vCPUs (Intel Xeon).", "r²SCAN single point, 5 runs (6 atoms): from 9 s (336 k-points, light settings) to 16 s (972 k-points) on 4 vCPUs (Intel Xeon), summing to 66 s.", "r²SCAN relaxation (6 atoms, 400 k-points, 6 steps): 14 s on 4 vCPUs (Intel Xeon).", "r²SCAN single point with band energies (6 atoms, 448 k-points, bands at 364 k-points): 8 s on 16 vCPUs (Intel Xeon).", "Together these used 8.6 vCPU-minutes."]}}